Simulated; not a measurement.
{"formula": "BaHfS3", "space_group": "P4/mbm", "property": "band gap", "method": {"name": "HSE06, without phonons or spin–orbit coupling, but for the values that name the coupling", "program": "dft", "known_error": "In our tests on 150 semiconductors to which it gave 1 to 4 eV, HSE06 missed the measured gap by 0.3 eV on average, and was up to about 1 eV too narrow in ionic ones."}, "notes": ["The change that spin–orbit coupling makes to the gap is from HSE06 made self-consistent with it.", "In our tests on 16 gaps under 4 eV, HSE06 with the coupling was 0.2 eV narrower than measured on average, and it can be 1 eV narrower in an ionic crystal."], "caution": "The crystal's structure or ground state is in some doubt; see the notes after the results.", "values": {"band_gap_eV": 1.63, "gap_type": "indirect", "valence_top_at": "Z", "conduction_bottom_at": "Γ", "least_direct_gap_eV": 1.85, "least_direct_gap_at": "Γ", "band_gap_with_spin_orbit_eV": 1.55, "least_direct_gap_with_spin_orbit_eV": 1.71}, "structure": {"cell": {"a": 6.971, "c": 5.08}, "sites": [["Ba", "2c", 0, 0.5, 0.5], ["Hf", "2a", 0, 0, 0], ["S", "2b", 0, 0, 0.5], ["S", "4g", 0.2019, 0.7019, 0]], "relaxed_in": "r²SCAN", "starting_structure": "a calculated one from the Alexandria database"}, "ground_state": {"method": "r²SCAN", "program": "dft", "energy_above_hull_meV_per_atom": 11, "band_gap_eV": 1.16, "band_gap_with_spin_orbit_eV": 1.07, "magnetic_order": "none"}, "notes_on_the_results": {"notes": ["The remaining notes are on the crystal's structure and ground state.", "The crystal lies 11 meV per atom above another structure of this formula, one from the Materials Project in space group Pnma."]}, "run_times": {"this_property": ["HSE06 single point with band energies (10 atoms, 64 k-points, bands at 2 k-points): 22 s on 16 vCPUs (AMD EPYC).", "HSE06 single point (10 atoms, 16 k-points): 9 s on 16 vCPUs (AMD EPYC).", "HSE06+SOC single point (10 atoms, 16 k-points): 44 s on 16 vCPUs (AMD EPYC).", "Together these used 20 vCPU-minutes."]}}